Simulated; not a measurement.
{"formula": "KUI2Br8", "space_group": "P-1", "property": "effective masses", "method": {"name": "r²SCAN+rVV10 without spin–orbit coupling or phonons, as the bare bands' conductivity masses, averaged over each edge's carriers at 300 K", "program": "The DFT code and BoltzTraP2 26.3.1"}, "notes": ["A carrier's mass is the harmonic mean over directions.", "The distance to the next band is the least at one k-point, among the states within 0.1 eV of the edge.", "A density-of-states mass is that of one band with both spins which would hold as many carriers.", "The moments are held in their order, which a real crystal may have lost at 300 K. Another order, even of nearly the same energy, can halve or double a heavy mass.", "Values are capped at 50 mₑ. A heavier mass is only rough, and the interpolation's noise can make it far too light.", "In reality an actinide's 5f bands are much changed by spin–orbit coupling and by correlation, which are left out, so the figures for any edge that is made of them are only a rough guide.", "Coordinates of k are in the reciprocal axes of the conventional cell.", "The remaining notes are on the crystal's structure and ground state.", "A partly filled 5f shell has several states in r²SCAN, and a calculation can end in one that is up to 0.1 eV per atom above the lowest, with another gap and another ranking of the magnetic orders.", "The ground state's moments on uranium are the spins alone, without the orbital moments that spin–orbit coupling brings. The real moments on uranium, and their order, may be quite different, or they may vanish.", "r²SCAN puts the filled 5f levels of uranium too high and the empty ones too low, so the real gap may be much wider than r²SCAN's, as it was by 1.5 to 2 eV in our tests of three dioxides.", "With spin–orbit coupling a gap in r²SCAN+rVV10 is usually too narrow, so it needn't be nearer the real one than the gap without.", "r²SCAN+rVV10 can choose the wrong magnetic order, or give one to a crystal that really has none."], "caution": "Some of these results are doubtful; see the notes after them.", "values": {"electron_mass_mₑ": 3.8, "electron_masses_by_direction_mₑ": {"at 20° from the normal to the ac plane": 1.4, "at 17° from a": 27, "at 19° from [11−1]": "over 50"}, "electron_mass_within_layers_mₑ": 3.1, "electron_density_of_states_mass_mₑ": 5.1, "effective_density_of_conduction_states_at_300_K_per_cm3": 2.9e+20, "conduction_bottom_at": "zone-boundary point k = (0.5, −0.5, 0)", "distance_to_the_next_conduction_band_of_its_spin_eV": 0.04, "distance_to_the_conduction_bottom_of_the_other_spin_eV": 0.35, "hole_mass_mₑ": 9.5, "hole_masses_by_direction_mₑ": {"at 9° from the normal to the ab plane": 5.5, "at 21° from [110]": 8.8, "at 11° from a": "over 50"}, "hole_mass_within_layers_mₑ": 7.2, "hole_density_of_states_mass_mₑ": 9.0, "effective_density_of_valence_states_at_300_K_per_cm3": 6.8e+20, "valence_top_at": "near k = (0.16, 0.18, −0.53)", "distance_to_the_next_valence_band_of_its_spin_eV": 0.0, "distance_to_the_valence_top_of_the_other_spin_eV": 0.01}, "structure": {"cell": {"a": 6.756, "b": 8.35, "c": 9.016, "alpha": 102.45, "beta": 88.68, "gamma": 105.29}, "sites": [["K", "1a", 0, 0, 0], ["U", "1b", 0, 0, 0.5], ["I", "2i", 0.4581, 0.519, 0.7618], ["Br", "2i", 0.0576, 0.7792, 0.6598], ["Br", "2i", 0.1051, 0.8038, 0.2519], ["Br", "2i", 0.3994, 0.1825, 0.5523], ["Br", "2i", 0.4941, 0.1929, 0.052]], "relaxed_in": "r²SCAN+rVV10", "starting_structure": "a calculated one from the Alexandria database"}, "ground_state": {"method": "r²SCAN+rVV10", "program": "dft", "energy_above_hull_meV_per_atom": 42, "magnetic_order": "ferromagnetic", "kind_of_order_is_decided_in_this_method": false}, "notes_on_the_results": {"notes": ["Electrons, whose edge lies at the zone-boundary point k = (0.5, −0.5, 0): 1.37 mₑ at 20° from the normal to the ac plane, 27.2 at 17° from a and 79 at 19° from [11−1], with a harmonic mean of 3.84. Within the layers the mass runs from 1.56 mₑ at 19° from [111] to 77 at 20° from c, with a harmonic mean of 3.06, or 3.02 with the heavier counted as 50. Their density-of-states mass, that of one band with both spins which would hold as many carriers as all their valleys do, is 5.07 mₑ. At the edge's own wavevector, the next band of its spin lies 0.16 eV higher. Among the states within 0.1 eV of the edge, that vertical distance falls to about 0.04 eV. The other spin's edge lies about 0.35 eV higher.", "Holes, whose edge lies at a point near k = (0.16, 0.18, −0.53): 5.48 mₑ at 9° from the normal to the ab plane, 8.81 at 21° from [110] and 52 at 11° from a, with a harmonic mean of 9.51. Within the layers the mass runs from 5.69 mₑ at 8° from the normal to the ab plane to 9.61 at 2° from [110], with a harmonic mean of 7.15. Their density-of-states mass, that of one band with both spins which would hold as many carriers as all their valleys do, is 9.03 mₑ. At the edge's own wavevector, the next band of its spin lies 0.18 eV lower. Among the states within 0.1 eV of the edge, that vertical distance falls to zero. The other spin's edge lies about 0.01 eV lower.", "HSE06 puts the conduction bottom at zone-boundary point k = (0, 0.5, −0.5), so the electrons' masses may differ from these.", "The gap of these bands, 1.13 eV, is well under HSE06's, 2.01, so their edges may be other states than the real ones, or have other shapes.", "The remaining notes are on the crystal's structure and ground state.", "The magnetic order is undecided, since the lowest states are too close to rank with confidence."], "on_the_method": {"known_error": "We have no test on magnets or on bands as narrow as its electrons' and holes', whose masses depend strongly on the functional, and whose real carriers often hop as small polarons."}}, "run_times": {"this_property": ["r²SCAN+rVV10 single point with band energies, 5 runs (12 atoms, 80 k-points, spin-polarised): from 60 s (bands at 289 k-points) to 2.3 min (bands at 270 k-points) on 16 vCPUs (Intel Xeon), summing to 7.0 min.", "BoltzTraP2, band interpolation and Boltzmann transport (12 atoms, 17 bands, 580 irreducible k-points): 11 s on 4 vCPUs (AMD EPYC).", "Together these used 1.9 vCPU-hours."]}}